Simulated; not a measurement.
{"formula": "ZnInGaO4", "space_group": "R3m", "property": "point defect", "of": {"defect": "Pb on Ga's site"}, "method": {"name": "r²SCAN supercell at one k-point, searched from several starting structures in PBEsol, relaxed in VASP, given its energies by single points in our DFT code, corrected for its size, and set against HSE06's band edges, with VASP's changes of energy in a larger supercell of 175 atoms", "program": "VASP 6.6.1 for the supercells' structures, with our DFT code for their energies, our DFT code for the band edges and the permittivity, and pydefect 0.10.1 for the correction", "known_error": "This sort of defect wasn't checked systematically, but donors' levels deeper than 0.1 eV were 0.4 eV from measured ones on average, and anion vacancies' 0.6 eV; formation energies were 0.5 eV off for Schottky and Frenkel pairs, nearly all in halides, and a like calculation of neutral oxygen vacancies was 0.8 eV off; those tests had no larger supercell. All those tests but the oxygen vacancies' had VASP's energies for the supercells, and not our DFT code's. The cells weren't relaxed again in our DFT code, which would usually change the energies only slightly."}, "notes": ["Charges from +1 to −1 were calculated, in a supercell of 63 atoms whose images lie 9.9 Å apart. There, at one mean-value k-point, away from Γ, VASP relaxed twelve defect structures with PBEsol, and then, with r²SCAN, the best at each charge that the defect held. A relaxation stops, often at its first step in the second functional, once it is predicted to gain under 4 meV more in the first or 8 meV in the second, and that gain is counted. One that runs out of steps may have up to 50 meV left. The size correction (after Kumagai and Oba) uses a static permittivity of 9.4 to 13.0 by axis.", "Spin–orbit coupling is left out, and could move a level in the 6p shell of Pb by half an eV or more, though hardly one in its 6s shell.", "The remaining notes are on the crystal's structure and ground state.", "The gap of an oxide of Zn, Cd, In or tetravalent Sn in r²SCAN is often half the real one."], "caution": "Some of these results are doubtful; see the notes after them.", "values": {"host_band_gap_eV": 3.01, "stable_charges": [1, 0], "further_charges_may_be_stable": true, "transition_levels": [{"charges": "+1/0", "above_valence_band_eV": null, "below_conduction_band_eV": null}], "formation_energy_with_fermi_level_at_valence_band_top_eV": {"+1": -0.61, "0": null, "-1": 4.55}, "formation_energy_with_fermi_level_in_mid_gap_eV": 0.89, "growth_for_these_energies": {"favours_the_defect": "most", "chemical_potentials_from_elements_at_0_K_eV": {"Pb": -1.4, "Ga": -3.76}, "in_equilibrium_with": ["the phases into which the crystal would decompose, in its place", "O₂ gas at 1000 K and 1 bar", "solid ZnO from the Materials Project", "solid ZnGa₂O₄ from the Materials Project", "solid PbO from the Materials Project"]}, "unpaired_electrons": {"+1": 0, "0": 1}}, "structure": {"cell": {"a": 3.311, "c": 25.764}, "sites": [["Zn", "3a", 0, 0, 0], ["In", "3a", 0, 0, 0.2157], ["Ga", "3a", 0, 0, 0.4316], ["O", "3a", 0, 0, 0.0977], ["O", "3a", 0, 0, 0.3553], ["O", "3a", 0, 0, 0.5074], ["O", "3a", 0, 0, 0.9235]], "relaxed_in": "r²SCAN", "starting_structure": "a calculated one from the Materials Project"}, "ground_state": {"method": "r²SCAN", "program": "our DFT code", "energy_above_hull_meV_per_atom": 22, "magnetic_order": "none"}, "notes_on_the_results": {"notes": ["Aligned by the mean electrostatic potential, HSE06's valence-band top lies 0.96 eV below r²SCAN's, and its conduction-band bottom 0.29 eV above r²SCAN's, whose gap is 1.76 eV with the supercell's settings. Unless it is said below, a deep level stays put while those edges move, so its depth changes by that edge's shift.", "The formation energies and levels are from single points in our DFT code with r²SCAN, at the same k-point, on the structures that VASP relaxed: the perfect cell's and the defect's at charges of +1, 0 and −1, and also as the trapped electron distorts it. The elements' energies are our DFT code's too, as the chemical potentials are. The structures, the spins, the orbitals that decide which states count, the changes in the larger supercell and the relaxation that follows a capture are VASP's. So are r²SCAN's own gap and band edges above.", "With r²SCAN, VASP also relaxed the states that are stable or nearly so in a larger supercell, of 175 atoms whose images lie 12.8 Å apart, and corrected them likewise. That changed their energies by −0.09 eV at +1, −0.13 eV at 0 with the electron trapped and −0.22 eV at −1. The results include those changes, while the structures, the relaxation that follows a capture and any other state's energy are the first cell's. Counting from the valence-band top, the first cell alone gave (+1/0) at 2.12 eV. Not all of that is settled.", "It isn't known whether the defect can turn negative.", "At a charge of +1, it has 5 O at 2.08 to 2.11 Å, where Ga had 5 O at 1.91 to 1.97 Å. At a charge of 0 the defect has the localised electron. 27% of its orbital is on one Pb, with 52% in all on five O nearby. The Pb's 5 bonds to O, of 2.08 to 2.11 Å, lengthen by between 0.09 and 0.12 Å.", "These energies put the crystal 22 meV per atom above its competing phases of other formulas, which is within the functional's error, so it is taken as level with them, which narrows the chemical potentials' range or fixes them.", "The following capture's numbers are only for information, and aren't settled, since the energy of one of its two charges isn't. At a charge of 0 the defect can capture a hole from the valence-band top, which frees 2.08 eV. The atoms then move, by 1.3 amu^½ Å in mass-weighted distance, and give 0.84 eV to phonons, so the emission peaks at 1.25 eV. Of that relaxation, 0.29 eV is the correction for the cell's size, mostly for the ions' polarisation beyond it. The motion and its forces are only those within the cell. By the forces that set off that motion, the phonons' mean energy is 66 meV, and so the Huang–Rhys factor is 13. That makes the band 0.55 eV wide at half its height in the cold, and 0.60 eV at 300 K. The two states' parabolas cross 0.46 eV up, which is the classical barrier to capture without light. Any error in HSE06's gap passes into these energies.", "At a charge of 0 the electron is loosely trapped. In our tests such ones came out up to 1.1 eV deeper than in HSE06, so that charge's energy and levels aren't settled.", "These numbers aren't settled, and are only for information. With the Fermi level at the valence-band top, the formation energy came out at 1.47 eV at a charge of 0. A localised carrier's energy is from an orbital of the distorted cell without it, and moves with its band edge from r²SCAN to HSE06. Counted from the valence-band top, the runs put the level (+1/0) at 2.08 eV.", "O₂ is taken as no richer than at 1000 K and 1 bar, and all else is at 0 K. With the Fermi level less than 0.61 eV above the valence-band top its energy is below zero, so it would form until it had pushed the Fermi level back.", "Only the nearest neighbours are listed, so longer bonds may be left out. HSE06 often makes so wide a gap too narrow, by a few tenths of an eV or, in the widest, by over 2 eV, so levels may lie further from one edge or both than is given, and one just inside the true gap may be missed. The edges' error also passes into the formation energies of charged states, and of those with a shallow or localised carrier.", "The functionals r²SCAN and DD-RSH-CAM agree that this defect can turn positive (a donor level), but not on whether it can also turn negative (an acceptor level): in r²SCAN it is stable at a charge of +1 and 0; in DD-RSH-CAM at +1, 0 and −1. A level counts here however deep it is, and needn't dope the crystal. Further charges may be stable in each. The defect has no settled list of charges in HSE06. No level has a value in two of them. These results aren't independent: each hybrid starts from r²SCAN's structures and spins and tries no other charge, and r²SCAN takes HSE06's band edges. The programs differ too, since r²SCAN's energies are our DFT code's and a hybrid's are VASP's, which can account for part of any disagreement. In r²SCAN, the two programs put this defect's levels up to 0.01 eV apart, or 0.3% of the gap."]}, "run_times": {"this_property": ["Our DFT code, r²SCAN single point, 6 runs: from 4 s (7 atoms, 121 k-points) to 40 s (63 atoms, 1 k-point, spin-polarised) on 4 vCPUs, summing to 2.0 min.", "Our DFT code, HSE06 single point with band energies (7 atoms, 121 k-points, bands at 3 k-points): 31 s on 16 vCPUs (AMD EPYC).", "Our DFT code, r²SCAN single point with band energies, 2 runs (7 atoms, 432 k-points): 5 s (bands at 4 k-points) and 11 s (bands at 19 k-points) on 4 vCPUs.", "Our DFT code, r²SCAN DFPT Γ-point phonons, permittivity and Born charges with their ground state (7 atoms, 256 k-points, further k-points of its own for the field's response): 15 s on 16 vCPUs (AMD EPYC).", "pydefect, finite-size charge corrections, 20 runs: 2 to 6 s each on 4 vCPUs (AMD EPYC), summing to 54 s.", "Its runs, timed or not, include those on the perfect crystal, and any on an element, but not those behind its hull of competing phases."]}}